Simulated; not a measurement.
{"formula": "GaAl7O12", "space_group": "R-3", "property": "vacancy", "of": {"defect": "O vacancy", "site": ["O", "18f", 0.0139, 0.8276, 0.0815], "charge": 0}, "method": {"name": "r²SCAN supercell, relaxed in a fixed cell", "program": "dft", "known_error": "In 25 pure metals the vacancy's energy was 0.3 eV from the measured one on average and up to 1.1 eV off, and O's in twelve oxides 0.8 eV and up to 1.9; no alloy or metallic compound was checked, and of magnetic compounds only two oxides, whose O vacancies were 0.3 and 0.9 eV too high."}, "notes": ["It is in a supercell of 80 atoms that repeats every 9.6 Å.", "In the compound the chemical potential of O is at most its element's, and wherever it is lower, the vacancy costs less by as much.", "Only the neutral defect was calculated, though in a crystal with a gap a charged one may cost less.", "An element's sites are numbered in the order in which the structure lists them.", "The remaining notes are on the crystal's structure and ground state.", "The gap in r²SCAN is typically 20 to 30% too narrow, by our tests."], "structure": {"cell": {"a": 9.575, "c": 13.056}, "sites": [["Ga", "6c", 0, 0, 0.1435], ["Al", "6c", 0, 0, 0.3511], ["Al", "18f", 0.0017, 0.5011, 0.1475], ["Al", "18f", 0.0024, 0.5004, 0.3514], ["O", "18f", 0.0005, 0.347, 0.7513], ["O", "18f", 0.0025, 0.1565, 0.2523], ["O", "18f", 0.0138, 0.179, 0.5833], ["O", "18f", 0.0139, 0.8276, 0.0815]], "relaxed_in": "r²SCAN", "starting_structure": "an ordered model of a disordered alloy, made by putting other elements into a structure from the Materials Project or the Crystallography Open Database and relaxing it with the learned potential PET-OMat"}, "values": {"formation_energy_with_its_atom_put_in_its_element_eV": 6.11, "the_same_with_no_atom_moved_eV": 6.85, "element_as": "O₂ molecules", "change_of_net_moment_muB": 0.0}, "ground_state": {"method": "r²SCAN", "program": "dft", "energy_above_hull_meV_per_atom": 8, "magnetic_order": "none"}, "notes_on_the_results": {"notes": ["Of the sites that DFT relaxed, the cheapest is O4.", "Relaxing moves the nearest atoms: 3 Al by 0.07 Å outwards on average; 1 Ga by 0.49 Å inwards. The distances that shorten by 0.4 Å or more, to under 3.6 Å, are 1 Al–Ga from 3.23 to 2.81 Å and 1 Al–Ga from 3.49 to 3.09 Å.", "The crystal's gap in r²SCAN is 6.36 eV, and the vacancy leaves 2.0 electrons in it, about 1.7 eV above the valence band. Further filled levels lie up to about 0.2 eV above the valence band.", "A learned potential (PET-OMat) gave DFT its first guesses, and found no other low minimum by pushing the atoms around this vacancy. From the undistorted crystal, DFT reached the same energy. Also relaxed: O2, 0.98 eV higher (its largest move is Ga's 0.19 Å and its highest filled level lies about 2.5 eV above the valence band). Further sites were relaxed only with that potential, which puts O3 and O1 higher, though it can misrank them."]}, "run_times": {"this_property": ["The learned potential PET-OMat, relaxations of a supercell with a vacancy (79 atoms, 4 defect positions): 63 s on 16 vCPUs (AMD EPYC).", "r²SCAN relaxation in a fixed cell, 4 runs (2×2×2 k-mesh): from 17 s (79 atoms, 5 steps) to 29 s (79 atoms, 6 steps) on 16 vCPUs (AMD EPYC), summing to 95 s.", "r²SCAN single point, 9 runs (79 atoms): from 12 s (2×2×2 k-mesh) to 40 s (25 k-points) on 16 vCPUs (AMD EPYC), summing to 4.0 min.", "r²SCAN single point, 2 runs (40 atoms): 12 s (16 k-points) and 17 s (50 k-points) on 4 vCPUs (AMD EPYC).", "Together these used 1.8 vCPU-hours.", "Its runs, timed or not, include those on the perfect crystal, but not any shared ones behind its element's energy."]}}